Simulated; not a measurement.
{"formula": "Ca3Mg2Ag", "space_group": "Cmmm", "property": "orbital make-up of the electronic states", "method": {"name": "r²SCAN, with Löwdin's projections of the states", "program": "our DFT code", "known_error": "In our tests on 61 crystals, our DFT code and VASP agreed within 0.05 eV on a centre and 1 point on a share nine times in ten, but another choice of orbitals often changes a share by 10 to 60% of itself, and typically moves a centre by 0.1 eV, or by 0.3 for an early metal's d and 0.7 for a metal's p."}, "notes": ["Our DFT code projects the states on free atoms' orbitals, made orthogonal by Löwdin's method, and our own script averages over energy, so counts and shares are approximate.", "A shell's centre is the mean energy of the middle 80% of its filled states, over all its element's atoms, and its marks are the means around their 10% and 90% points. Its count includes its share of the bonds, so a formally empty shell has one too.", "Energies are from the Fermi level, and states are counted down to −12 eV. A shell may have gaps between its marks, so its centre is a mean and needn't be a level. Weight in a distant band can pull a mark far out, and the centre too.", "Densities of states are of both spins, and are converged to about 5%, except beside narrow peaks and in dips. Those at the Fermi level are averaged over about 0.1 eV, so beside a steep edge they take in its tail.", "The empty d shell of Ca is projected on for the shares, and not for the counts.", "The d shell of Ca is wide enough to take in part of the neighbours' states, so its weight at the Fermi level can be too high."], "caution": "Some of these results are doubtful; see the notes after them.", "values": {"filled_shells": {"Ag 4d": {"electrons_per_atom": 9.9, "centre_eV": -4.77, "lower_mark_eV": -4.9, "upper_mark_eV": -4.6}}, "states_at_the_fermi_level_per_eV_per_atom": 0.82, "mean_states_per_eV_per_atom_in_ranges_from_the_fermi_level": {"−1.5 to 0 eV": 0.53, "−0.3 to 0 eV": 0.89, "0 to 0.3 eV": 0.69, "0 to 1.5 eV": 0.61}, "shares_at_the_fermi_level_percent": {"Ca 3d": 52, "Ag 4d": 1, "the rest": 47}, "states_at_the_fermi_level_per_eV_per_atom_of_its_element": {"Ca 3d": 0.86, "Ag 4d": 0.031}}, "structure": {"cell": {"a": 5.4, "b": 16.285, "c": 7.922}, "sites": [["Ca", "4k", 0, 0, 0.2594], ["Ca", "8n", 0, 0.3278, 0.2705], ["Mg", "2b", 0.5, 0, 0], ["Mg", "2c", 0.5, 0, 0.5], ["Mg", "4i", 0, 0.1664, 0], ["Ag", "4j", 0, 0.1546, 0.5]], "relaxed_in": "r²SCAN", "starting_structure": "a calculated one from the Alexandria database"}, "ground_state": {"method": "r²SCAN", "program": "our DFT code", "energy_above_hull_meV_per_atom": 54, "magnetic_order": "none"}, "notes_on_the_results": {"notes": ["Within 1.5 eV of the Fermi level the density of states, per eV and atom and averaged over about 0.1 eV, is highest (0.93) at −0.15 eV. Within 1.5 eV of the Fermi level it is lowest (0.33) at the lower end of that range.", "The rest of the states lies in shells that aren't named, such as most elements' outer s, or in no orbital, as between the atoms. At the Fermi level it is so large that the named shells are a poor description. Most metals' empty p shells aren't projected on, so their neighbours' counts and shares take in part of that weight.", "The remaining notes are on the crystal's structure and ground state.", "Another structure of this formula, one from Alexandria in space group P4/mmm, lies 8 meV per atom below the crystal."]}, "run_times": {"this_property": ["Our DFT code, r²SCAN single point with density of states, 2 runs (12 atoms, 245 k-points, 1,521-point k-mesh for the density of states): 60 to 62 s each on 16 vCPUs (Intel Xeon).", "Of these, the runs added for the analysis of the shells (methods run: r²SCAN) used 16 vCPU-minutes.", "Of these, the runs added for the analysis of the Fermi level (methods run: r²SCAN) used 17 vCPU-minutes.", "A calculation may also rest on runs that weren't added for it."]}}